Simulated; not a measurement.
{"formula": "La2FeAuN", "space_group": "P4/mmm", "property": "altermagnetism and spin splitting", "method": {"name": "r²SCAN", "program": "dft", "known_error": "Its classing of a given order agreed with a second analysis for all 137 antiferromagnets in our tests, so it is as sure as the calculated order and structure."}, "notes": ["The values leave out spin–orbit coupling.", "The remaining notes are on the crystal's structure and ground state.", "r²SCAN can give a metal moments that are too large, or that the real one lacks, and can choose the wrong order.", "r²SCAN puts the magnetic metals Cr, Fe and Co too low in energy beside many of their compounds, so this crystal's energy above the hull may be too high."], "values": {"is_altermagnet": false, "largest_spin_moment_within_a_sphere_μB": 2.23}, "structure": {"cell": {"a": 5.321, "c": 3.695}, "sites": [["La", "2e", 0, 0.5, 0.5], ["Fe", "1a", 0, 0, 0], ["Au", "1c", 0.5, 0.5, 0], ["N", "1b", 0, 0, 0.5]], "relaxed_in": "r²SCAN", "starting_structure": "a calculated one from the Alexandria database"}, "ground_state": {"method": "r²SCAN", "program": "dft", "energy_above_hull_meV_per_atom": 93, "magnetic_order": "antiferromagnetic"}, "notes_on_the_results": {"notes": ["In the calculated order, spins are opposed in all of the Fe–Fe pairs at 3.70 Å and in 1/4 at 5.32 Å. The real crystal's pattern can be another.", "It isn't an altermagnet, since a translation takes one spin's atoms to the other's, which makes the two spins' bands the same at every k-point. None of the orders that were searched is one."]}}